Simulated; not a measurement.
{"material": "amorphous Ge₄₁Se₅₉", "family": "infrared chalcogenide glasses", "design": {"base": "Ge", "second": "Se", "second_percent": 59, "third": null, "third_percent": 0, "fourth": null, "fourth_percent": 0}, "nominal_atomic_percent": {"Ge": 41.0, "Se": 59.0}, "method": "One cell of this glass, which learned potentials quenched from the melt and DFT then relaxed. One cell's values scatter about the glass's. The melts were cooled under a load, which was chosen to bring six trial glasses near their measured densities. So fast a quench leaves more disorder than a real glass has, and the composition may really crystallise or unmix. VASP then calculated the cells in r²SCAN+rVV10 at one k-point, without spin. A cell counts as relaxed if no force is over 0.15 eV/Å. A learned potential proposes how the ions follow a strain or a field, and directions in which it slides are pinned. That can leave one cell's modulus a fifth too high. The moduli are Voigt's averages, an upper bound. Neighbours are counted within 0.4 Å of the sum of their covalent radii but not across four-membered rings, and their means are over the atoms. The mean bond length averages each kind of bond's median. The formation energy is from the elements' crystals and molecules, whose runs had their own cutoff and k-meshes, with no correction. The electrons' responses are plain r²SCAN's. The spectrum is of independent electrons on a finer mesh, with the empty bands raised by HSE06's shift. Tauc's line is fitted where α is 100,000 to 400,000 per cm. The index is at 1550 nm, from that spectrum alone. The index leaves out the defects' absorption, below the Tauc gap or under 0.25 eV in r²SCAN. A nearly gapless cell's index can be a fifth from the others'.", "check_against_measurements": {"summary": "Against measurements on chalcogenide films and glasses, this method's mean error, and its root-mean-square error in a change, were: density 3% low and 4% (32 cases, and 1 with no value); Young's modulus 14% low and 20% (32 cases); index 7% high and 11% (18 cases); dielectric constant κ 4% high and 24% (8 cases, and 2 with no value); Tauc gap 22% low and 29% (27 cases). Over amorphous materials of all sorts, they were 1% high and 2% for 50 bond lengths, and 1% high and 13% for 53 coordination numbers. Between like materials the Tauc gap did no better than predicting no change. There were too few cases to judge dielectric constant κ. No formation energy or thermal conductivity was compared.", "properties": {"density": {"bar": "met", "least_change_taken_as_resolved": "10%"}, "Young's modulus": {"bar": "missed, with an error in a change of 20%, against a bar of 13% and 44% for predicting no change", "least_change_taken_as_resolved": "22%"}, "refractive index": {"bar": "missed, with an error in a change of 11%, against a bar of 3.5% and 22% for predicting no change", "least_change_taken_as_resolved": "13%"}, "mean bond length": {"bar": "missed, with an error in a change of 2.7% among films, against a bar of 2% and 22% for predicting no change", "least_change_taken_as_resolved": "4%"}, "mean coordination number": {"bar": "missed, with an error in a change of 13% (15% among films), against a bar of 10% and 69% for predicting no change", "least_change_taken_as_resolved": "17%"}}, "failed": {"Tauc gap, between like materials": "an error in a change of 29%, against a bar of 9% and 24% for predicting no change"}}, "atoms_in_the_cell": {"Ge": 41, "Se": 59}, "density_g_per_cm3": 4.54, "youngs_modulus_gpa": 23.524, "mean_coordination": 2.8, "mean_bond_length_angstrom": 2.422, "formation_energy_ev_per_atom": -0.17, "static_dielectric_constant": 14.543, "refractive_index": 2.912, "tauc_gap_ev": 1.149, "bulk_modulus_gpa": 17.016, "shear_modulus_gpa": 9.264, "electronic_dielectric_constant": 8.086, "hse06_gap_between_levels_at_gamma_ev": 1.258, "failures": [], "structure_from_the_learned_potential": {"cubic_cell_side_angstrom": 14.001, "positions_angstrom": {"Ge": [[0.699, 10.16, 5.551], [4.335, 12.836, 5.645], [2.872, 11.005, 4.507], [4.57, 4.542, 3.58], [12.949, 8.862, 9.077], [12.741, 9.864, 2.622], [6.649, 11.328, 9.151], [4.171, 1.766, 9.567], [13.535, 12.663, 0.33], [12.53, 6.785, 4.649], [7.081, 11.34, 12.704], [2.806, 7.308, 12.097], [1.842, 9.984, 0.408], [8.351, 3.9, 0.326], [10.968, 13.424, 4.63], [7.822, 7.271, 2.658], [11.78, 4.432, 10.532], [9.64, 2.059, 7.987], [2.428, 0.262, 10.661], [7.205, 13.902, 9.458], [11.667, 9.573, 12.659], [9.644, 10.488, 10.469], [0.299, 5.017, 0.608], [1.719, 12.166, 8.654], [4.085, 2.405, 5.999], [5.229, 10.754, 1.499], [11.329, 5.334, 6.608], [8.603, 11.827, 2.179], [13.191, 7.739, 13.203], [5.612, 8.908, 6.11], [1.179, 0.046, 4.533], [12.425, 11.023, 6.007], [6.026, 0.159, 1.634], [13.544, 2.594, 8.614], [4.406, 5.288, 10.54], [5.831, 5.903, 0.036], [7.327, 3.333, 10.899], [1.413, 3.913, 3.97], [13.952, 1.714, 12.795], [9.717, 1.131, 2.414], [8.082, 6.923, 6.032]], "Se": [[6.08, 3.178, 4.739], [10.562, 3.094, 6.011], [10.74, 11.088, 4.311], [8.475, 6.261, 0.327], [3.448, 12.123, 10.277], [11.308, 2.015, 9.706], [5.282, 12.668, 13.649], [0.599, 7.539, 11.323], [6.702, 5.622, 11.042], [5.386, 0.673, 7.839], [3.572, 0.689, 4.062], [13.053, 5.187, 8.313], [6.313, 12.199, 3.246], [0.393, 8.243, 1.239], [12.082, 10.879, 10.592], [7.828, 9.213, 5.284], [3.814, 7.501, 9.952], [8.658, 10.242, 8.361], [8.838, 0.496, 4.554], [3.219, 5.008, 12.609], [6.127, 9.937, 11.107], [0.805, 11.189, 12.713], [0.24, 13.632, 9.824], [12.313, 0.036, 12.626], [2.265, 13.62, 6.868], [2.906, 3.523, 2.145], [11.463, 9.267, 7.206], [1.158, 9.913, 8.034], [0.653, 7.804, 5.161], [0.388, 2.266, 5.288], [12.382, 13.378, 6.557], [9.047, 13.767, 7.795], [8.692, 5.573, 4.231], [11.198, 7.965, 3.079], [2.196, 0.875, 12.931], [5.347, 6.543, 2.561], [12.082, 5.756, 13.67], [9.641, 6.558, 7.798], [4.85, 10.469, 7.724], [9.983, 3.413, 1.963], [5.871, 6.678, 6.914], [8.99, 12.421, 11.732], [3.618, 3.933, 8.749], [13.638, 2.66, 0.9], [4.011, 8.913, 4.335], [9.184, 2.904, 12.3], [8.465, 13.994, 0.713], [11.951, 0.392, 2.724], [9.655, 8.568, 11.856], [2.954, 5.152, 5.289], [6.09, 3.431, 0.591], [5.424, 2.042, 11.58], [7.728, 10.049, 0.593], [2.412, 11.565, 2.136], [13.412, 4.995, 3.134], [3.779, 8.764, 13.727], [11.47, 10.986, 0.6], [0.097, 3.436, 11.04], [7.829, 3.457, 8.593]]}}, "structure_relaxed_by_dft": {"cubic_cell_side_angstrom": 14.083, "positions_angstrom": {"Ge": [[0.794, 10.365, 5.483], [4.425, 13.097, 5.78], [3.001, 11.259, 4.537], [4.569, 4.629, 3.683], [13.027, 8.895, 9.038], [12.73, 10.111, 2.472], [6.731, 11.235, 9.237], [4.225, 1.74, 9.647], [13.653, 12.774, 0.332], [12.484, 7.227, 4.68], [7.111, 11.261, 12.78], [2.794, 7.356, 12.16], [1.882, 10.076, 0.367], [8.341, 3.904, 0.385], [10.97, 13.502, 4.668], [7.924, 7.301, 2.703], [11.766, 4.32, 10.646], [9.67, 1.812, 8.218], [2.484, 0.239, 10.75], [7.203, 13.764, 9.667], [11.818, 9.713, 12.676], [9.704, 10.465, 10.498], [0.371, 5.127, 0.67], [1.768, 12.221, 8.708], [4.104, 2.532, 6.137], [5.146, 10.772, 1.506], [11.332, 5.097, 6.498], [8.537, 11.883, 2.25], [13.323, 7.88, 13.271], [5.728, 9.008, 6.087], [1.208, 0.157, 4.518], [12.566, 11.128, 5.947], [5.983, 0.133, 1.48], [13.53, 2.533, 8.694], [4.444, 5.244, 10.715], [5.854, 5.962, 0.077], [7.373, 3.24, 11.051], [1.362, 4.032, 3.961], [0.003, 1.786, 12.9], [9.656, 1.089, 2.438], [8.214, 6.962, 6.107]], "Se": [[6.101, 3.32, 4.893], [10.511, 2.728, 6.257], [10.807, 11.171, 4.292], [8.538, 6.264, 0.372], [3.527, 12.172, 10.315], [11.358, 1.82, 9.919], [5.306, 12.641, 13.619], [0.62, 7.665, 11.352], [6.753, 5.539, 11.239], [5.506, 0.764, 7.892], [3.606, 0.848, 4.186], [12.967, 5.035, 8.472], [6.206, 12.309, 3.188], [0.406, 8.39, 1.219], [12.113, 10.976, 10.563], [7.956, 9.279, 5.317], [3.895, 7.461, 10.051], [8.726, 10.13, 8.393], [8.755, 0.316, 4.525], [3.182, 5.055, 12.756], [6.191, 9.826, 11.177], [0.869, 11.312, 12.764], [0.31, 13.623, 9.962], [12.46, 0.088, 12.741], [2.249, 13.722, 6.929], [2.953, 3.577, 2.213], [11.643, 9.248, 7.073], [1.165, 10.0, 8.004], [0.723, 8.196, 4.638], [0.271, 2.337, 5.203], [12.407, 13.474, 6.58], [9.054, 13.608, 8.045], [8.817, 5.629, 4.268], [11.226, 8.237, 2.785], [2.257, 0.928, 13.015], [5.392, 6.598, 2.626], [12.22, 5.9, 13.761], [9.691, 6.462, 7.85], [4.961, 10.587, 7.696], [9.929, 3.374, 2.051], [5.921, 6.774, 6.86], [8.921, 12.433, 11.714], [3.674, 3.945, 8.877], [13.741, 2.754, 0.912], [4.149, 9.14, 4.294], [9.19, 2.801, 12.513], [8.475, 14.001, 0.695], [11.905, 0.406, 2.726], [9.814, 8.599, 11.951], [2.922, 5.211, 5.362], [6.062, 3.492, 0.645], [5.417, 1.998, 11.71], [7.806, 10.06, 0.605], [2.578, 11.675, 2.088], [13.56, 5.224, 3.112], [3.798, 8.803, 13.804], [11.519, 11.249, 0.407], [0.077, 3.43, 11.122], [7.99, 3.394, 8.799]]}}, "run_times": ["melt and quench on a learned NEP in LAMMPS, and an anneal on PET-MAD-S 1.6, 6 runs (100 atoms): 1,104 to 1,152 s each on 4 vCPUs (AMD EPYC).", "r²SCAN+rVV10 relaxation in VASP, 6 runs (100 atoms): 402 to 2,076 s each on 16 vCPUs (AMD EPYC, Intel Xeon).", "r²SCAN response to a field in VASP, 4 runs (100 atoms): 1,313 to 1,705 s each on 16 vCPUs (AMD EPYC).", "r²SCAN+rVV10 force constants in VASP, 4 runs (100 atoms): 468 to 787 s each on 16 vCPUs (AMD EPYC).", "r²SCAN+rVV10 elastic constants in VASP, 6 runs (100 atoms): 638 to 1,880 s each on 16 vCPUs (AMD EPYC, Intel Xeon).", "HSE06 levels in VASP, 4 runs (100 atoms): 142 to 211 s each on 16 vCPUs (AMD EPYC).", "r²SCAN optical spectrum in VASP, 4 runs (100 atoms): 346 to 645 s each on 16 vCPUs (AMD EPYC, Intel Xeon)."]}